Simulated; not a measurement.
{"formula": "SrRh2Ga3", "space_group": "Cmcm", "property": "optical response and colour of a metal", "method": {"name": "r²SCAN", "program": "dft", "known_error": "In our tests on 21 metals, its reflectance near 633 nm missed the measured one by 4 percentage points in the median, but by 19 to 28 in copper, TiN and AuAl₂, and in an earlier test by 38 in VN."}, "notes": ["The spectrum is that of independent particles, without local fields or spin–orbit coupling. The free electrons' damping isn't calculated, but taken as 0.1 eV. The transitions between bands are smeared by 0.1 eV, and their lifetimes, which would smooth peaks and dips, are left out.", "A reflectance is a flat surface's at normal incidence, and the colour is that of its mirror reflection in daylight. They and ε are means over polarisations. The film is free-standing and has that mean ε, and the sunlight is AM1.5G. The sphere is far smaller than the wavelength, and a value for a range is a mean over photon energy.", "The lowest plasmon is taken as the first energy at which ε₁ rises through zero with an ε₂ under 2, or under 5 if that zero is sharp. The strongest peak of energy loss can lie far higher. Over 8 eV ε₁ often grazes zero, so the plasmon can be many eV wide, and another zero could have counted. Its energy hasn't been tested against measurement."], "values": {"unscreened_plasma_energy_of_free_electrons_eV": 3.64, "least_unscreened_plasma_energy_over_polarisations_eV": 3.25, "polarisation_of_plasmon_and_onset": "along b", "lowest_plasmon_eV": 13.8, "interband_onset_eV": null, "reflectance_percent": {"450 nm": 44, "550 nm": 52, "633 nm": 58, "650 nm": 60}, "permittivity_at_633_nm": {"ε1": -6.3, "ε2": 12}, "interband_ε2": {"0.5 eV": 71, "0.75 eV": 60, "1 eV": 39, "1.25 eV": 26, "1.5 eV": 17, "2 eV": 11, "3 eV": 6.6, "5 eV": 6.1}, "plasmonic_quality_−ε1/ε2_at_633_nm": 0.52, "colour_CIELAB": {"L*": 78, "a*": 0, "b*": 9, "C*": 9}, "sunlight_absorbed_by_an_opaque_piece_percent": 41, "daylight_through_a_10_nm_film_percent": 37, "width_of_hyperbolic_range_eV": 0.0, "absorption_of_a_small_sphere_in_water_um2_per_um3": {"400 to 700 nm": 25, "700 to 1350 nm": 5.9}, "mean_interband_ε2_from_800_to_2500_nm": 41}, "structure": {"cell": {"a": 10.182, "b": 7.77, "c": 5.659}, "sites": [["Sr", "4c", 0, 0.1597, 0.25], ["Rh", "8e", 0.3006, 0, 0], ["Ga", "4c", 0, 0.5653, 0.25], ["Ga", "8g", 0.1917, 0.7816, 0.25]], "relaxed_in": "r²SCAN", "starting_structure": "a calculated one from the Open Quantum Materials Database"}, "ground_state": {"method": "r²SCAN", "program": "dft", "energy_above_hull_meV_per_atom": 0, "magnetic_order": "none"}, "notes_on_the_results": {"notes": ["The free electrons' plasma energy is 3.64 eV (3.6 along a, 4.0 along b and 3.2 along c). The plasmon is given for light polarised along b, where the crystal conducts best. That polarisation's ε₁ first rises through zero at 3.57 eV, but with an ε₂ of 5.5 that is too damped to count as a plasmon. The lowest zero that is sharp, or has little loss, is the plasmon at 13.80 eV.", "Up to 8 eV, the mean ε₂ of the transitions between bands has local peaks of 8.3 at 4.0 eV and 6.6 at 6.5 eV. For light polarised along b, the ε₂ of the transitions between bands is already over 1 at 0.3 eV, the lowest energy that is looked at, so no onset is given. A clear window, in which it stays under 1 just above the plasmon, is looked for only where the plasmon lies under 5 eV.", "At 633 nm, by axis, ε is −5.1 + 11i along a, −13 + 12i along b and −0.54 + 13i along c. Depending on the polarisation, it reflects 56% along a, 72% along b and 47% along c, a contrast of 25 points.", "The absorption of a small sphere of it in water has no strong, clear peak between 0.5 and 5 eV, but rises to 63 μm² per μm³ by 5 eV. The sphere's plasmon needs ε₁ near −3.5 and a small ε₂.", "From 2.05 eV to 3.56 eV, ε₁ is negative for one polarisation and positive for another, and that is the widest of several such stretches. But to count as hyperbolic it has to be larger in size than ε₂ in both, and no such range is 0.05 eV wide. Within that stretch it comes nearest at 2.99 eV, where ε is −0.65 + 7.5i along a, −2.8 + 6.1i along b and 3.0 + 6.5i along c."]}, "run_times": {"this_property": ["r²SCAN single point with independent-particle optics (12 atoms, 288 k-points, 144-point k-mesh for the optics, 181 bands, k·p interpolation between the k-points): 2.6 min on 4 vCPUs (AMD EPYC)."]}}